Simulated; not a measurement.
{"formula": "NaUI6", "space_group": "C2", "property": "effective masses", "method": {"name": "r²SCAN+U without spin–orbit coupling or phonons, as the bare bands' conductivity masses, averaged over each edge's carriers at 300 K", "program": "The DFT code and BoltzTraP2 26.3.1", "known_error": "We have no test on magnets or on bands as narrow as its electrons', whose masses depend strongly on the functional and the U, and whose real carriers often hop as small polarons."}, "notes": ["A carrier's mass is the harmonic mean over directions.", "The distance to the next band is the least at one k-point, among the states within 0.1 eV of the edge.", "The moments are held in their order, which a real crystal may have lost at 300 K. Another order, even of nearly the same energy, can halve or double a heavy mass.", "These masses can depend strongly on the U, and with the same U two codes differed by a quarter in one of our tests. Real carriers in such a crystal may hop as small polarons, which are left out.", "In reality an actinide's 5f bands are much changed by spin–orbit coupling and by correlation, which are left out, so the figures for any edge that is made of them are only a rough guide.", "The remaining notes are on the crystal's structure and ground state.", "The ground state's moments on uranium are the spins alone, without the orbital moments that spin–orbit coupling brings. The real moments on uranium, and their order, may be quite different, or they may vanish.", "In our tests on UO₂, CeO₂ and CeF₃, the gap in r²SCAN+U was about 1 to 3 eV too narrow (against the measured gaps in Chen and Kaltsoyannis, J. Phys. Chem. C 126, 11426, 2022; Lukens et al., Chemical Science, 2023; and Itoh et al., Journal of Luminescence, 2009).", "r²SCAN+U can choose the wrong magnetic order, or give one to a crystal that really has none."], "caution": "Some of these results are doubtful; see the notes after them.", "values": {"electron_mass_mₑ": 8.4, "electron_masses_by_direction_mₑ": {"along a": 4.4, "normal to the ab plane": 15, "along b": 15}, "electron_density_of_states_mass_mₑ": 8.2, "effective_density_of_conduction_states_at_300_K_per_cm3": 5.9e+20, "distance_to_the_next_conduction_band_of_its_spin_eV": 0.0, "hole_mass_mₑ": 2.0, "hole_masses_by_direction_mₑ": {"along b": 1.2, "at 6° from [101]": 1.6, "at 6° from [10−1]": 12}, "hole_density_of_states_mass_mₑ": 2.5, "effective_density_of_valence_states_at_300_K_per_cm3": 1e+20, "distance_to_the_next_valence_band_of_its_spin_eV": 0.03}, "structure": {"cell": {"a": 7.672, "b": 13.221, "c": 7.646, "beta": 110.25}, "sites": [["Na", "2a", 0, 0, 0], ["U", "2b", 0, 0.168, 0.5], ["I", "4c", 0.2339, 0.3234, 0.7419], ["I", "4c", 0.2388, 0.0097, 0.737], ["I", "4c", 0.2411, 0.1693, 0.2736]], "relaxed_in": "r²SCAN+U (U = 1 eV on uranium)", "starting_structure": "a calculated one, made by putting other elements into a structure from the Materials Project or the Crystallography Open Database and relaxing it with the learned potential PET-OMat"}, "ground_state": {"method": "r²SCAN+U", "program": "dft", "energy_above_hull_meV_per_atom": 35, "magnetic_order": "antiferromagnetic"}, "notes_on_the_results": {"notes": ["The gap of these bands, 1.01 eV, is well under HSE06's, 1.75, so their edges may be other states than the real ones, or have other shapes.", "The magnetic cell is twice as large as the crystal's primitive cell. That folds the bands, so the next band can be the same one, brought from another wavevector.", "The remaining notes are on the crystal's structure and ground state.", "Another structure of this formula, one built by analogy with a form of BaUI₆, in space group C2/c, lies 17 meV per atom below the crystal."]}, "run_times": {"this_property": ["r²SCAN+U single point with band energies, 5 runs (16 atoms, 75 k-points, spin-polarised): from 3.7 min (bands at 30 k-points) to 17 min (bands at 320 k-points) on 16 vCPUs, summing to 51 min.", "BoltzTraP2, band interpolation and Boltzmann transport (16 atoms, 18 bands, 469 irreducible k-points): 7 s on 4 vCPUs (AMD EPYC).", "Together these used 13 vCPU-hours."]}}